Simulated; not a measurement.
{"formula": "WMoSe4", "space_group": "P-3m1", "property": "Seebeck coefficient against doping and temperature", "of": {"carriers": "holes"}, "method": {"name": "Boltzmann equation at a constant relaxation time, on HSE06's bands with spin–orbit coupling, as our own script fitted them to its levels and r²SCAN's", "program": "The DFT code and BoltzTraP2 26.3.1", "known_error": "In our tests on 16 doped crystals with gaps under 1 eV in r²SCAN, it missed 66 measured coefficients by 20 μV/K in the median, and nine in ten by under 70. Our checks add no k-points between the lines that a note describes, so a value can occasionally be off by several times what they show, above all where many bands cross near an edge, as in a supercell."}, "notes": ["Each mass is that of one parabolic band with as many holes and the same conductivity or Seebeck coefficient.", "While one sign of carrier conducts, the coefficient depends on how the relaxation time changes with energy, and not on its length. The second set of values has scattering in proportion to the density of states, which in doped crystals missed measurements by more, nearly always falling short, and sometimes had the wrong sign.", "The highest power factor is sought among the dopings of 10¹⁷ to 10²¹ per cm³ that give the coefficient the carriers' own sign, and leave the Fermi level within 0.5 eV of the gap.", "Doping only moves the Fermi level in the static crystal's bands, which is crude at 10²¹ per cm³. Phonon drag and polarons are left out, and whether the crystal can be so doped or so heated isn't calculated."], "caution": "Some of these results are doubtful; see the notes after them.", "structure": {"cell": {"a": 3.303, "c": 26.241}, "sites": [["W", "2d", "1/3", "2/3", 0.1252], ["Mo", "2d", "1/3", "2/3", 0.6247], ["Se", "2d", "1/3", "2/3", 0.3121], ["Se", "2d", "1/3", "2/3", 0.4384], ["Se", "2d", "1/3", "2/3", 0.8113], ["Se", "2d", "1/3", "2/3", 0.9382]], "relaxed_in": "r²SCAN+rVV10", "starting_structure": "a calculated one from the Alexandria database"}, "values": {"net_doping_per_cm3": [1e+18, 1e+19, 1e+20, 1e+21], "seebeck_coefficient_microvolt_per_K": {"300 K": [519, 321, 126, 28], "600 K": [584, 386, 190, 59], "900 K": [624, 432, 237, 89]}, "seebeck_coefficient_with_scattering_by_density_of_states_microvolt_per_K": {"300 K": [509, 312, 118, 5], "600 K": [564, 365, 166, 13], "900 K": [593, 396, 198, 28]}, "seebeck_coefficient_by_axis_microvolt_per_K": {"a": {"300 K": [520, 321, 126, 27], "600 K": [583, 384, 188, 56], "900 K": [621, 429, 234, 86]}, "c": {"300 K": [null, null, null, null], "600 K": [null, null, 367, 111], "900 K": [752, 584, 381, 135]}}, "conductivity_over_relaxation_time_1e18_per_ohm_m_s": {"300 K": [0.039, 0.39, 3.8, 29], "600 K": [0.037, 0.37, 3.6, 29], "900 K": [0.035, 0.35, 3.4, 28]}, "conductivity_over_relaxation_time_by_axis_1e18_per_ohm_m_s": {"a": {"300 K": [0.058, 0.58, 5.7, 42], "600 K": [0.055, 0.55, 5.4, 41], "900 K": [0.052, 0.51, 5.0, 40]}, "c": {"300 K": [null, null, null, null], "600 K": [null, null, 0.11, 5.1], "900 K": [0.002, 0.019, 0.22, 5.2]}}, "undoped_seebeck_coefficient_microvolt_per_K": {"600 K": 19, "900 K": 33}, "undoped_seebeck_coefficient_with_scattering_by_density_of_states_microvolt_per_K": {"600 K": 637, "900 K": 486}, "undoped_seebeck_coefficient_by_axis_microvolt_per_K": {"a": {"600 K": 82, "900 K": 66}, "c": {"600 K": -1058, "900 K": -568}}, "undoped_conductivity_over_relaxation_time_1e18_per_ohm_m_s": {"600 K": 3.5e-05, "900 K": 0.004}, "undoped_conductivity_over_relaxation_time_by_axis_1e18_per_ohm_m_s": {"a": {"600 K": 4.9e-05, "900 K": 0.0056}, "c": {"600 K": 5.8e-06, "900 K": 0.0006}}, "undoped_carriers_of_each_sign_per_cm3": {"600 K": 490000000000000.0, "900 K": 6.2e+16}, "fermi_level_below_the_valence_band_top_eV": {"300 K": [-0.1, -0.03, 0.05, 0.33], "600 K": [-0.24, -0.12, 0.02, 0.32], "900 K": [-0.4, -0.22, -0.02, 0.3]}, "conductivity_mass_in_electron_masses": {"300 K": [0.73, 0.73, 0.74, 0.97], "600 K": [0.76, 0.76, 0.78, 0.97], "900 K": [0.81, 0.81, 0.82, 1.0]}, "seebeck_mass_in_electron_masses": {"300 K": [1.2, 1.2, 1.0, 0.94], "600 K": [1.0, 1.0, 0.95, 1.0], "900 K": [0.96, 0.96, 0.94, 1.0]}, "highest_power_factor_over_relaxation_time_1e10_W_per_m_K2_s": {"300 K": 6.5, "600 K": 13, "900 K": 23}, "doping_at_that_power_factor_per_cm3": {"300 K": 6e+19, "600 K": 1e+20, "900 K": 3e+20}, "seebeck_coefficient_at_that_power_factor_microvolt_per_K": {"300 K": 170, "600 K": 160, "900 K": 144}, "gap_of_these_bands_eV": 1.31}, "ground_state": {"method": "r²SCAN+rVV10", "program": "dft", "energy_above_hull_meV_per_atom": 1, "magnetic_order": "none"}, "notes_on_the_results": {"notes": ["The bands are r²SCAN's, corrected by a fit to HSE06's own levels at 35 k-points. Near the edges the fit misses a point that is left out of it by about 6 meV, on average.", "The bands have a gap of 1.31 eV.", "The sums count the calculated bands' states within 1.2 eV of the band edges, with BoltzTraP2's limit on the Fermi function's argument (fd._FD_XMAX) set to 60. For the second set, our script finds the mean squared velocity at each energy in bins of 0.005 meV, on up to eight randomly shifted k-meshes.", "BoltzTraP2 interpolated the bands from 812 k-points that symmetry leaves distinct, and misses further points near the edges by about 1 meV. The crystal's lattice planes lie up to 26.2 Å apart, so each k-point near a band edge was put on a line of 16 across the zone, at right angles to those planes. As a check, the sums were repeated with lines of half as many, and with a Fourier series that is smoother from one line to the next, each time with other random shifts. That changes the given tables of Seebeck coefficients and conductivities by 4% or less, with a coefficient's size taken as at least 86 μV/K and at most 500. Any that it changes by over 5%, or doesn't give, is null, as is an axis's coefficient wherever its conductivity is. So is any mass or power factor that rests on one, or itself changes by over 10%, or whose best doping isn't settled. The values along an axis are null wherever it conducts under 2% as well as the best, since the fit's errors of a few meV can exceed the bands' own dispersion along it.", "The undoped values hang on the gap, and the coefficient above all on the assumption that electrons and holes have the same relaxation time. At 600 and 900 K they hold only for a perfect crystal, since a real one's defects can outnumber so few carriers. At 300 K so few carriers cross the gap that they aren't given.", "The values without an axis are for grains of all orientations side by side. It can conduct under 5% as well along c as it does at best, so the coefficient there is of little use, and a few carriers of the other sign can set it.", "The remaining notes are on the crystal's structure and ground state.", "At its size, the gap in r²SCAN+rVV10 is typically 20 to 40% too narrow, by our tests, and can be under half the real one."]}, "run_times": {"this_property": ["r²SCAN single point, 2 runs (12 atoms): 7 s (49 k-points) and 12 s (225 k-points) on 4 vCPUs (AMD EPYC).", "r²SCAN single point with band energies, 2 runs (12 atoms, 49 k-points): 10 s (bands at 20 k-points) and 14 s (bands at 47 k-points) on 4 vCPUs (AMD EPYC).", "r²SCAN+SOC single point with band energies, 16 runs (12 atoms, 49 k-points): from 9 s (bands at 5 k-points) to 99 s (bands at 72 k-points) on 16 vCPUs, summing to 13 min.", "Gaussian-process model of a hybrid's correction to the bands, 3 runs: 1 to 2 s each on 4 vCPUs (AMD EPYC), summing to 4 s.", "HSE06+SOC single point with band energies, 5 runs (12 atoms, 25 k-points, bands at 6 k-points, light settings): 62 to 82 s each on 32 vCPUs (AMD EPYC), summing to 6.2 min.", "BoltzTraP2, band interpolation and Boltzmann transport, 3 runs (12 atoms, 12 bands): from 14 s (412 irreducible k-points) to 86 s (812 irreducible k-points) on 4 vCPUs (AMD EPYC), summing to 3.0 min.", "Together these used 6.9 vCPU-hours."]}}